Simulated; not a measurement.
{"formula": "Cs2S", "space_group": "P6_3/mmc", "property": "lattice thermal conductivity", "of": {"temperature_K": 300}, "method": {"name": "harmonic phonons by finite displacements in r²SCAN+rVV10", "program": "Our DFT code for the forces and phonopy 4.13 for the interpolation, with our own scripts for the force constants and sums", "known_error": "In our tests of r²SCAN, 11 of 136 crystals with a measured structure had an imaginary mode, and in 7 crystals whose lowest mode was at 20i to 73i cm⁻¹, VASP's lay within 9 cm⁻¹ of it."}, "notes": ["The remaining notes are on the crystal's structure and ground state.", "A real form can lie above another if it is made at high pressure or temperature. DFT can also misrank two forms, as r²SCAN puts rutile above anatase, and hcp Co above bcc.", "The gap in r²SCAN+rVV10 is typically 20 to 30% too narrow, by our tests."], "caution": "Some of these results are doubtful; see the notes after them.", "structure": {"cell": {"a": 5.787, "c": 7.624}, "sites": [["Cs", "2a", 0, 0, 0], ["Cs", "2c", "1/3", "2/3", 0.25], ["S", "2d", "1/3", "2/3", 0.75]], "relaxed_in": "r²SCAN+rVV10", "starting_structure": "a calculated one from the Materials Project"}, "values": {"conductivity_W_per_m_K": null}, "ground_state": {"method": "r²SCAN+rVV10", "program": "our DFT code", "energy_above_hull_meV_per_atom": 34, "magnetic_order": "none"}, "notes_on_the_results": {"notes": ["No conductivity was calculated, since the Boltzmann equation needs every phonon to be real.", "There are imaginary modes at 4 of the 8 wavevectors that were calculated. The lowest calculated mode is 29i cm⁻¹ at M. It has 99% of its kinetic energy on Cs. Cs moves furthest. So the crystal would distort at 0 K, unless zero-point motion prevents it. Heat can make such a structure stable, which harmonic phonons can't show.", "The remaining notes are on the crystal's structure and ground state.", "The crystal lies 34 meV per atom above another structure of this formula, a measured one (COD 1525329) in space group Pnma."]}, "run_times": {"this_property": ["Our DFT code, r²SCAN+rVV10 single point, 7 runs (6 atoms, 144 k-points): 11 to 22 s each on 4 vCPUs (AMD EPYC), summing to 1.9 min.", "Our DFT code, r²SCAN+rVV10 single point, 20 runs: from 9 s (12 atoms, 72 k-points) to 50 s (36 atoms, 24 k-points) on 16 vCPUs, summing to 8.1 min.", "Our DFT code, r²SCAN DFPT permittivity and Born charges with their ground state (6 atoms, 100 k-points, further k-points of its own for the field's response): 20 s on 4 vCPUs (AMD EPYC).", "phonopy, phonon spectrum and thermal properties from given force constants (6 atoms): 1 s on 4 vCPUs (Intel Xeon).", "phonopy, phonon density of states from given force constants (6 atoms): 1 s on 4 vCPUs (Intel Xeon).", "Together these used 2.3 vCPU-hours."]}}